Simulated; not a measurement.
{"formula": "Ag5PTe4Br2", "space_group": "Amm2", "property": "electric field gradients and quadrupole couplings", "method": {"name": "r²SCAN+rVV10", "program": "dft", "known_error": "In our tests on 74 crystals, 83 quadrupole couplings of various elements lay typically 10% from the measured ones, and within 25% four times in five, though small ones can be far off."}, "notes": ["The gradients are for atoms at rest. Vzz is the tensor's principal value of largest size. A coupling is the size of eQVzz/h, for the isotope's tabulated quadrupole moment Q (Stone, IAEA, INDC(NDS)-0833, 2021). A site's number counts its element's sites in the structure's order.", "Spin–orbit coupling is left out, which can move the gradients at and beside Te. In our tests it moved some heavy elements' by next to nothing, and Bi's in Bi₂Se₃ by over half.", "The remaining notes are on the crystal's structure and ground state.", "r²SCAN+rVV10 puts Cu's and Ag's filled d levels too high, so such a compound's gap is typically 0.6 to 1.1 eV too narrow, and can close."], "structure": {"cell": {"a": 8.205, "b": 12.367, "c": 6.443}, "sites": [["Ag", "2a", 0, 0, 0], ["Ag", "8f", 0.2644, 0.2036, 0.4693], ["P", "2b", 0.5, 0, 0.08], ["Te", "4c", 0.2475, 0, 0.2883], ["Te", "4e", 0.5, 0.1567, 0.8334], ["Br", "4d", 0, 0.1717, 0.7319]], "relaxed_in": "r²SCAN+rVV10", "starting_structure": "a calculated one from the Open Quantum Materials Database"}, "values": {"sites": {"Ag1": {"Vzz_1e21_V_per_m2": 1.07, "asymmetry": 0.71}, "Ag2": {"Vzz_1e21_V_per_m2": -6.35, "asymmetry": 0.62}, "P": {"Vzz_1e21_V_per_m2": -1.1, "asymmetry": 0.24}, "Te1": {"Vzz_1e21_V_per_m2": 66.8, "asymmetry": 0.08}, "Te2": {"Vzz_1e21_V_per_m2": 69.9, "asymmetry": 0.03}, "Br": {"Vzz_1e21_V_per_m2": -11.7, "asymmetry": 0.08, "Vzz_axis": "at 74° to its shortest bond (to Ag)", "isotope": "79Br", "quadrupole_coupling_size_MHz": 87.6, "highest_NQR_line_MHz": 43.8}}}, "ground_state": {"method": "r²SCAN+rVV10", "program": "dft", "energy_above_hull_meV_per_atom": 45, "magnetic_order": "none"}, "notes_on_the_results": {"notes": ["Among the atoms of Br, Vzz lies along 2 different directions.", "By Löwdin's projections, Br's p orbital along the axis of Vzz holds 1.91 electrons, and the two across it 1.83 each on average. These counts move charge from anions to cations, so they compare only between sites with like neighbours, and to about 0.03 electron. In our tests an imbalance of under 0.2 electron followed the gradient poorly."]}, "run_times": {"this_property": ["r²SCAN+rVV10 single point with electric field gradients (12 atoms, 144 k-points): 68 s on 4 vCPUs (Intel Xeon).", "r²SCAN+rVV10 single point (12 atoms, 144 k-points): 1.9 min on 4 vCPUs (Intel Xeon).", "Together these used 12 vCPU-minutes."]}}